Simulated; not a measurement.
{"formula": "MgZn2", "space_group": "P6_3/mmc", "property": "Raman spectrum", "method": {"name": "harmonic modes at Γ, from force constants by perturbation theory in r²SCAN", "program": "The DFT code, with our own scripts for the modes and their symmetries", "known_error": "In our tests on 8 metals, half of 23 measured Raman lines were met within 2.1%, but three were 13 to 15% off."}, "notes": ["The lines' areas aren't calculated.", "The k-points can move a metal's low modes far: in our tests a denser mesh raised one by half in one metal, and made a large imaginary one real in another."], "caution": "Some of these results are doubtful; see the notes after them.", "values": {"lines_allowed_by_symmetry": 7, "strongest_line_cm-1": null, "strongest_line_percent_of_area": null, "strongest_line_efficiency_1e-9_per_cm_per_sr": null, "total_efficiency_1e-9_per_cm_per_sr": null, "lines": [{"frequency_cm-1": 81, "symmetry": "E2g", "kinetic_energy_and_motion": "Zn 98%"}, {"frequency_cm-1": 112, "symmetry": "E1g", "kinetic_energy_and_motion": "Zn 100%"}, {"frequency_cm-1": 174, "symmetry": "E2g", "kinetic_energy_and_motion": "Zn 92%"}, {"frequency_cm-1": 222, "symmetry": "A1g", "kinetic_energy_and_motion": "Mg 93%"}, {"frequency_cm-1": 225, "symmetry": "E1g", "kinetic_energy_and_motion": "Mg 100%"}, {"frequency_cm-1": 239, "symmetry": "E2g", "kinetic_energy_and_motion": "Mg 90%"}, {"frequency_cm-1": 258, "symmetry": "A1g", "kinetic_energy_and_motion": "Zn 93%"}], "optical_modes_by_where_symmetry_allows_them": {"Raman": "2A1g + 2E1g + 3E2g", "infrared": "2A2u + 3E1u", "neither Raman nor infrared": "A2g + 2B1g + B1u + 3B2u + 3E2u"}}, "structure": {"cell": {"a": 5.131, "c": 8.426}, "sites": [["Mg", "4f", "1/3", "2/3", 0.0625], ["Zn", "2a", 0, 0, 0], ["Zn", "6h", 0.8307, 0.6614, 0.25]], "relaxed_in": "r²SCAN", "starting_structure": "a calculated one from the Materials Project"}, "ground_state": {"method": "r²SCAN", "program": "dft", "energy_above_hull_meV_per_atom": 0, "magnetic_order": "none"}, "notes_on_the_results": {"notes": ["In r²SCAN the crystal has no gap, so any laser would be in resonance.", "A separate calculation of its harmonic spectrum, by frozen waves, found no imaginary mode at its own wavevectors."]}, "run_times": {"this_property": ["r²SCAN DFPT Γ-point phonons with their ground state (12 atoms, 600 k-points): 11 min on 16 vCPUs (AMD EPYC)."]}}